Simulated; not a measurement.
{"series": "A free film of monoclinic (P2₁/c) Hf0.5Zr0.5O2 with (110) faces, 8 layers of cations thick, bare", "what_changes": "the strain", "about": "These values are gathered from the members' own records, and the series may have further members that aren't given here. A pair of members is compared in the methods that have both. The methods disagree on it if two put it in opposite orders, each by more than any stated margin, and it's otherwise too close to tell if one is within that margin. Signs are counted likewise. A percentage is null where the mean size is within the margin. Agreement between methods doesn't show that they're right.", "quantities": [{"quantity": "the mean surface energy of its two faces, in J/m²", "methods_and_checks": ["Single points, in VASP unless another code is named, on r²SCAN+rVV10 structures that the learned potential PET-MAD searched, at 0 K with static nuclei. One-shot HSE06 is HSE06's energy and levels on r²SCAN+rVV10's orbitals, without self-consistency. r²SCAN+rVV10's bare surface energies, as means over Wulff shapes, against 17 measured on oxides, nearly all by calorimetry on powders: 28% off on average (our mark is 25%), and 7 are too large in size; the changes between them are 79% off (mark 50%), and 37 of 49 go the right way. This missed our marks. The measurements disagree too: monoclinic ZrO2 has 3.45 J/m² by its heat of solution (Radha et al., 2009), and 1.93 by that of adsorbing water (Drazin and Castro, 2015). r²SCAN+rVV10's shifts of the outer atoms, against 18 from diffraction on TiO2, Al2O3, MgO and ZnO: 64% off on average (our mark is 40%), and 12 are too large in size; 16 of 18 have the right sign. This missed our marks. A search with twice the effort, from another seed, found a lower form, by over 0.02 J/m², in 0 of 40 bare films that keep their phase. The largest gain was 0.00 J/m², or 0% of their mean surface energy. The records give the forms so found, but a film with no such start may have missed as much."], "members": [{"member": "at -3% biaxial strain", "r²SCAN+rVV10": 1.989, "r²SCAN": 1.74, "PBEsol": 1.6, "LDA": 1.793, "one-shot HSE06": 1.588, "HSE06": 1.582}, {"member": "at -1.5% biaxial strain", "r²SCAN+rVV10": 1.885, "r²SCAN": 1.646, "PBEsol": 1.513, "LDA": 1.704, "one-shot HSE06": 1.501, "HSE06": 1.496}, {"member": "at its crystal's own lattice", "r²SCAN+rVV10": 1.804, "r²SCAN": 1.576, "PBEsol": 1.45, "LDA": 1.639, "one-shot HSE06": 1.443, "HSE06": 1.439}, {"member": "at +1.5% biaxial strain", "r²SCAN+rVV10": 1.744, "r²SCAN": 1.525, "PBEsol": 1.405, "LDA": 1.592, "one-shot HSE06": 1.401, "HSE06": 1.397}, {"member": "at +3% biaxial strain", "r²SCAN+rVV10": 1.693, "r²SCAN": 1.48, "PBEsol": 1.362, "LDA": 1.544, "one-shot HSE06": 1.359, "HSE06": 1.356}, {"member": "with its lattice free", "r²SCAN+rVV10": 1.766, "r²SCAN": 1.535, "PBEsol": 1.419, "LDA": 1.617, "one-shot HSE06": 1.404, "HSE06": 1.4}], "agreement": {"margin": 0.02, "all methods": {"on_each_member's_sign": {"agree": 6, "disagree": 0}, "on_each_pair's_order": {"agree": 14, "disagree": 0, "too_close_to_tell": 1}}, "r²SCAN against r²SCAN+rVV10": {"on_each_member's_sign": {"agree": 6, "disagree": 0}, "on_each_pair's_order": {"agree": 14, "disagree": 0, "too_close_to_tell": 1}, "mean_difference": -0.23, "mean_absolute_difference_as_percent_of_the_mean_size": 12.7, "mean_absolute_difference_in_changes_between_members_as_percent_of_their_mean_size": 12.5}, "PBEsol against r²SCAN+rVV10": {"on_each_member's_sign": {"agree": 6, "disagree": 0}, "on_each_pair's_order": {"agree": 14, "disagree": 0, "too_close_to_tell": 1}, "mean_difference": -0.355, "mean_absolute_difference_as_percent_of_the_mean_size": 19.6, "mean_absolute_difference_in_changes_between_members_as_percent_of_their_mean_size": 20.4}, "LDA against r²SCAN+rVV10": {"on_each_member's_sign": {"agree": 6, "disagree": 0}, "on_each_pair's_order": {"agree": 15, "disagree": 0}, "mean_difference": -0.165, "mean_absolute_difference_as_percent_of_the_mean_size": 9.1, "mean_absolute_difference_in_changes_between_members_as_percent_of_their_mean_size": 17.7}, "one-shot HSE06 against r²SCAN+rVV10": {"on_each_member's_sign": {"agree": 6, "disagree": 0}, "on_each_pair's_order": {"agree": 14, "disagree": 0, "too_close_to_tell": 1}, "mean_difference": -0.364, "mean_absolute_difference_as_percent_of_the_mean_size": 20.1, "mean_absolute_difference_in_changes_between_members_as_percent_of_their_mean_size": 23.6}, "HSE06 against r²SCAN+rVV10": {"on_each_member's_sign": {"agree": 6, "disagree": 0}, "on_each_pair's_order": {"agree": 14, "disagree": 0, "too_close_to_tell": 1}, "mean_difference": -0.369, "mean_absolute_difference_as_percent_of_the_mean_size": 20.3, "mean_absolute_difference_in_changes_between_members_as_percent_of_their_mean_size": 24.6}}}, {"quantity": "the film's energy over the compound's usual crystal, in meV per cation", "methods_and_checks": ["Single points, in VASP unless another code is named, on r²SCAN+rVV10 structures that the learned potential PET-MAD searched, at 0 K with static nuclei. One-shot HSE06 is HSE06's energy and levels on r²SCAN+rVV10's orbitals, without self-consistency. r²SCAN+rVV10's bare surface energies, as means over Wulff shapes, against 17 measured on oxides, nearly all by calorimetry on powders: 28% off on average (our mark is 25%), and 7 are too large in size; the changes between them are 79% off (mark 50%), and 37 of 49 go the right way. This missed our marks. The measurements disagree too: monoclinic ZrO2 has 3.45 J/m² by its heat of solution (Radha et al., 2009), and 1.93 by that of adsorbing water (Drazin and Castro, 2015). r²SCAN+rVV10's shifts of the outer atoms, against 18 from diffraction on TiO2, Al2O3, MgO and ZnO: 64% off on average (our mark is 40%), and 12 are too large in size; 16 of 18 have the right sign. This missed our marks. A search with twice the effort, from another seed, found a lower form, by over 0.02 J/m², in 0 of 40 bare films that keep their phase. The largest gain was 0.00 J/m², or 0% of their mean surface energy. The records give the forms so found, but a film with no such start may have missed as much."], "members": [{"member": "at -3% biaxial strain", "r²SCAN+rVV10": 626.5, "r²SCAN": 573.1, "PBEsol": 514.1, "LDA": 534.5, "one-shot HSE06": 524.2, "HSE06": 523.2}, {"member": "at -1.5% biaxial strain", "r²SCAN+rVV10": 562.0, "r²SCAN": 500.9, "PBEsol": 453.3, "LDA": 491.5, "one-shot HSE06": 455.8, "HSE06": 454.7}, {"member": "at its crystal's own lattice", "r²SCAN+rVV10": 538.1, "r²SCAN": 469.9, "PBEsol": 432.4, "LDA": 488.7, "one-shot HSE06": 430.2, "HSE06": 429.0}, {"member": "at +1.5% biaxial strain", "r²SCAN+rVV10": 552.4, "r²SCAN": 477.7, "PBEsol": 448.3, "LDA": 523.8, "one-shot HSE06": 442.9, "HSE06": 441.6}, {"member": "at +3% biaxial strain", "r²SCAN+rVV10": 601.1, "r²SCAN": 519.9, "PBEsol": 496.8, "LDA": 591.3, "one-shot HSE06": 489.6, "HSE06": 488.1}, {"member": "with its lattice free", "r²SCAN+rVV10": 526.6, "r²SCAN": 457.7, "PBEsol": 423.1, "LDA": 482.1, "one-shot HSE06": 418.5, "HSE06": 417.3}], "agreement": {"margin": 3.0, "all methods": {"on_each_member's_sign": {"agree": 6, "disagree": 0}, "on_each_pair's_order": {"agree": 12, "disagree": 2, "too_close_to_tell": 1}}, "r²SCAN against r²SCAN+rVV10": {"on_each_member's_sign": {"agree": 6, "disagree": 0}, "on_each_pair's_order": {"agree": 15, "disagree": 0}, "mean_difference": -67.9, "mean_absolute_difference_as_percent_of_the_mean_size": 12.0, "mean_absolute_difference_in_changes_between_members_as_percent_of_their_mean_size": 25.9}, "PBEsol against r²SCAN+rVV10": {"on_each_member's_sign": {"agree": 6, "disagree": 0}, "on_each_pair's_order": {"agree": 15, "disagree": 0}, "mean_difference": -106.0, "mean_absolute_difference_as_percent_of_the_mean_size": 18.7, "mean_absolute_difference_in_changes_between_members_as_percent_of_their_mean_size": 8.6}, "LDA against r²SCAN+rVV10": {"on_each_member's_sign": {"agree": 6, "disagree": 0}, "on_each_pair's_order": {"agree": 12, "disagree": 2, "too_close_to_tell": 1}, "mean_difference": -49.1, "mean_absolute_difference_as_percent_of_the_mean_size": 8.7, "mean_absolute_difference_in_changes_between_members_as_percent_of_their_mean_size": 77.6}, "one-shot HSE06 against r²SCAN+rVV10": {"on_each_member's_sign": {"agree": 6, "disagree": 0}, "on_each_pair's_order": {"agree": 15, "disagree": 0}, "mean_difference": -108.0, "mean_absolute_difference_as_percent_of_the_mean_size": 18.9, "mean_absolute_difference_in_changes_between_members_as_percent_of_their_mean_size": 8.0}, "HSE06 against r²SCAN+rVV10": {"on_each_member's_sign": {"agree": 6, "disagree": 0}, "on_each_pair's_order": {"agree": 15, "disagree": 0}, "mean_difference": -109.0, "mean_absolute_difference_as_percent_of_the_mean_size": 19.2, "mean_absolute_difference_in_changes_between_members_as_percent_of_their_mean_size": 8.5}}}, {"quantity": "the film's gap, in eV", "methods_and_checks": ["Single points, in VASP unless another code is named, on r²SCAN+rVV10 structures that the learned potential PET-MAD searched, at 0 K with static nuclei. One-shot HSE06 is HSE06's energy and levels on r²SCAN+rVV10's orbitals, without self-consistency. The crystals' ionisation energies in HSE06, one-shot or self-consistent, against 9 from photoemission on oxides and GaN: 7% off on average (our mark is 10%), and 3 are too large in size; the changes between them are 71% off (mark 50%), and 24 of 27 go the right way. This missed our marks. A search with twice the effort, from another seed, found a lower form, by over 0.02 J/m², in 0 of 40 bare films that keep their phase. The largest gain was 0.00 J/m², or 0% of their mean surface energy. The records give the forms so found, but a film with no such start may have missed as much. One-shot gaps are wider than self-consistent ones by 10% in TiO2, 32% in CeO2, and within 5% of them in our other compounds that had both."], "members": [{"member": "at -3% biaxial strain", "r²SCAN+rVV10": 4.01, "one-shot HSE06": 5.13, "HSE06": 5.02}, {"member": "at -1.5% biaxial strain", "r²SCAN+rVV10": 4.07, "one-shot HSE06": 5.19, "HSE06": 5.06}, {"member": "at its crystal's own lattice", "r²SCAN+rVV10": 4.13, "one-shot HSE06": 5.23, "HSE06": 5.09}, {"member": "at +1.5% biaxial strain", "r²SCAN+rVV10": 4.18, "one-shot HSE06": 5.27, "HSE06": 5.12}, {"member": "at +3% biaxial strain", "r²SCAN+rVV10": 4.19, "one-shot HSE06": 5.26, "HSE06": 5.12}, {"member": "with its lattice free", "r²SCAN+rVV10": 4.22, "one-shot HSE06": 5.37, "HSE06": 5.21}], "agreement": {"margin": 0.05, "all methods": {"on_each_member's_sign": {"agree": 6, "disagree": 0}, "on_each_pair's_order": {"agree": 8, "disagree": 0, "too_close_to_tell": 7}}, "one-shot HSE06 against r²SCAN+rVV10": {"on_each_member's_sign": {"agree": 6, "disagree": 0}, "on_each_pair's_order": {"agree": 9, "disagree": 0, "too_close_to_tell": 6}, "mean_difference": 1.11, "mean_absolute_difference_as_percent_of_the_mean_size": 26.8, "mean_absolute_difference_in_changes_between_members_as_percent_of_their_mean_size": 34.9}, "HSE06 against r²SCAN+rVV10": {"on_each_member's_sign": {"agree": 6, "disagree": 0}, "on_each_pair's_order": {"agree": 8, "disagree": 0, "too_close_to_tell": 7}, "mean_difference": 0.97, "mean_absolute_difference_as_percent_of_the_mean_size": 23.5, "mean_absolute_difference_in_changes_between_members_as_percent_of_their_mean_size": 39.7}}}, {"quantity": "the crystal's ionisation energy through the film's faces, as their mean, in eV", "methods_and_checks": ["Single points, in VASP unless another code is named, on r²SCAN+rVV10 structures that the learned potential PET-MAD searched, at 0 K with static nuclei. One-shot HSE06 is HSE06's energy and levels on r²SCAN+rVV10's orbitals, without self-consistency. The crystals' ionisation energies in HSE06, one-shot or self-consistent, against 9 from photoemission on oxides and GaN: 7% off on average (our mark is 10%), and 3 are too large in size; the changes between them are 71% off (mark 50%), and 24 of 27 go the right way. This missed our marks. A search with twice the effort, from another seed, found a lower form, by over 0.02 J/m², in 0 of 40 bare films that keep their phase. The largest gain was 0.00 J/m², or 0% of their mean surface energy. The records give the forms so found, but a film with no such start may have missed as much. One-shot gaps are wider than self-consistent ones by 10% in TiO2, 32% in CeO2, and within 5% of them in our other compounds that had both."], "members": [{"member": "at -3% biaxial strain", "r²SCAN+rVV10": 6.36, "one-shot HSE06": 7.1, "HSE06": 7.04}, {"member": "at -1.5% biaxial strain", "r²SCAN+rVV10": 6.25, "one-shot HSE06": 6.98, "HSE06": 6.91}, {"member": "at its crystal's own lattice", "r²SCAN+rVV10": 6.13, "one-shot HSE06": 6.86, "HSE06": 6.79}, {"member": "at +1.5% biaxial strain", "r²SCAN+rVV10": 6.1, "one-shot HSE06": 6.82, "HSE06": 6.75}, {"member": "at +3% biaxial strain", "r²SCAN+rVV10": 6.11, "one-shot HSE06": 6.84, "HSE06": 6.76}, {"member": "with its lattice free", "r²SCAN+rVV10": 6.2, "one-shot HSE06": 6.93, "HSE06": 6.86}], "agreement": {"margin": 0.05, "all methods": {"on_each_member's_sign": {"agree": 6, "disagree": 0}, "on_each_pair's_order": {"agree": 11, "disagree": 0, "too_close_to_tell": 4}}, "one-shot HSE06 against r²SCAN+rVV10": {"on_each_member's_sign": {"agree": 6, "disagree": 0}, "on_each_pair's_order": {"agree": 11, "disagree": 0, "too_close_to_tell": 4}, "mean_difference": 0.73, "mean_absolute_difference_as_percent_of_the_mean_size": 11.8, "mean_absolute_difference_in_changes_between_members_as_percent_of_their_mean_size": 5.6}, "HSE06 against r²SCAN+rVV10": {"on_each_member's_sign": {"agree": 6, "disagree": 0}, "on_each_pair's_order": {"agree": 11, "disagree": 0, "too_close_to_tell": 4}, "mean_difference": 0.66, "mean_absolute_difference_as_percent_of_the_mean_size": 10.7, "mean_absolute_difference_in_changes_between_members_as_percent_of_their_mean_size": 10.1}}}, {"quantity": "the mean surface stress, in N/m", "methods_and_checks": ["Single points, in VASP unless another code is named, on r²SCAN+rVV10 structures that the learned potential PET-MAD searched, at 0 K with static nuclei. One-shot HSE06 is HSE06's energy and levels on r²SCAN+rVV10's orbitals, without self-consistency. It hasn't been checked against measurements. A search with twice the effort, from another seed, found a lower form, by over 0.02 J/m², in 0 of 40 bare films that keep their phase. The largest gain was 0.00 J/m², or 0% of their mean surface energy. The records give the forms so found, but a film with no such start may have missed as much."], "members": [{"member": "at -3% biaxial strain", "r²SCAN+rVV10": -1.71}, {"member": "at -1.5% biaxial strain", "r²SCAN+rVV10": -1.1}, {"member": "at its crystal's own lattice", "r²SCAN+rVV10": -0.49}, {"member": "at +1.5% biaxial strain", "r²SCAN+rVV10": -0.02}, {"member": "at +3% biaxial strain", "r²SCAN+rVV10": -0.03}]}]}